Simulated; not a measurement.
{"guest": "S", "face": "Nb(110)", "about": "S on the face and between the atoms under it. That bears on whether it gathers at the face of a growing film of Nb, or is buried in it.", "coverage": "1 S atom in the cell, or 1.6 on each nm²", "method": "Plane-wave PAW DFT in VASP 6.6.1, with its usual datasets at 450 eV. rev-vdW-DF2 made the structures, from the proposals of the learned potential PET-MAD. RPBE, BEEF-vdW and r²SCAN+rVV10 are single points on those, with all lengths scaled to each one's own lattice. The face is an ideal one, in a small cell with no other defect, and energies are electronic unless they say otherwise. The slab is Nb48, 11.6 Å thick with its lowest 16 atoms held, in a cell of 0.61 nm² by 25.1 Å. Its k-mesh is 3×3 for structures and 4×4 shifted for energies, which are extrapolated from a Gaussian smearing of 0.2 eV, and have a dipole correction. The slab's runs have no spin, and each state was tested for a magnet from one start in rev-vdW-DF2. Against rev-vdW-DF2's, lengths are +1.2% in RPBE, +0.8% in BEEF-vdW, +0.1% in r²SCAN+rVV10. A depth is measured from the surface that a ball of radius 4 Å traces as it rolls over the film's nuclei. An atom is on the face where that is negative, shallow down to 2.15 Å, and deep from there to 4.3 Å.", "search": "PET-MAD relaxed 50 starts of the atom, on the face and under it, and found 5 minima that leave the other atoms on their sites. DFT relaxed the lowest few of each zone. A zone's state is the lowest that ended there. Any structure in which whole planes of the film had slid was set aside, even if lower, since these values are for the unfaulted film. PET-MAD then tried 13 bands between near minima, and 48 pushes of the atom. A top is the highest saddle that DFT converged on the lowest route that was found between two states, and was followed down on both sides. A route may begin at any site on the face whose depth is less than −0.8 Å, since moves along the face are taken to be easier. A lower state or route may exist, and a hop this near the face needn't have the bulk's barrier. Last, as a test, each buried state with a film atom over 0.6 Å off its clean site was shaken at random, by about 0.08 Å an atom, and relaxed again. One such shake can miss an unstable state.", "known_errors": ["Our check against measurements, mostly quoted ones, had only lone atoms in pure metals, with no halogen and only two on a lattice site. It added the interstitials' zero-point energies. For the deepest H's energy against the enthalpy of solution in the bulk, in 14 cases (H), rev-vdW-DF2 was off by a mean 0.11 eV (24% of their mean size), and by 21% in the changes between them, which met our mark. The first figure is 42% in RPBE, 52% in BEEF-vdW and 23% in r²SCAN+rVV10. For the face's state against the deepest, beside the enthalpy of segregation, in 15 cases (C, S, Si and H), rev-vdW-DF2 was off by a mean 0.29 eV (23% of their mean size), and by 56% in the changes between them, which missed our mark. The first figure is 25% in RPBE, 25% in BEEF-vdW and 30% in r²SCAN+rVV10. Those on a lattice site were off by 0.70 eV (50%) and 0.75 eV (79%), against measurements that we had marked beforehand as weak.", "For the barriers against measured ones, most of which are of diffusion in the bulk and were set beside the inner hop's, in 15 cases (C, H, N and O), rev-vdW-DF2 was off by a mean 0.24 eV (18% of their mean size), and by 34% in the changes between them, which missed our mark. The first figure is 17% in RPBE, 19% in BEEF-vdW and 19% in r²SCAN+rVV10.", "In random samples, the differences between a case's states and tops moved by a mean 0.01 eV (1% of their mean size) and at most 0.10 eV, in 174 cases, with two more k-points each way in rev-vdW-DF2. Lone atoms' formation energies then moved by a mean 0.01 eV (1% of their mean size) and at most 0.14 eV, in 171 cases. The Bader charges' grid wasn't tested.", "Our DFT code, a second code with its own datasets, differed on the energies between states and tops by a mean 0.02 eV (1% of their mean size) and at most 0.14 eV, in 122 cases, and in r²SCAN+rVV10 by a mean 0.02 eV (1% of their mean size) and at most 0.15 eV, in 122 cases. It didn't repeat the formation energies.", "On lattice sites, a larger slab moved those differences in rev-vdW-DF2 by a mean 0.11 eV (13% of their mean size) and at most 0.53 eV, in 18 cases, and the formation energies by a mean 0.09 eV (5% of their mean size) and at most 0.59 eV, in 20 cases.", "Between the atoms, a larger slab moved those differences in rev-vdW-DF2 by a mean 0.08 eV (4% of their mean size) and at most 0.37 eV, in 9 cases, and the formation energies by a mean 0.05 eV (4% of their mean size) and at most 0.20 eV, in 9 cases.", "With three times the starts, on the same potential, 1 of 119 states and 1 of 15 tops were new or over 0.05 eV lower."], "states": {"on the face": {"formation_energy_eV": {"from": "H2S less H2, in the gas", "rev-vdW-DF2": -3.36, "RPBE": -2.9, "BEEF-vdW": -3.21, "r²SCAN+rVV10": -3.55, "range": "0.65 eV, 20% of their mean size", "signs": "agree"}, "in_rev-vdW-DF2": {"depth_Å": -2.08, "height_over_the_clean_face's_outermost_atoms_Å": 1.7, "nearest_neighbours_Å": {"Nb": [2.43, 2.43, 2.8, 2.81]}, "bader_charge_e": -1.01, "largest_move_of_a_film_atom_Å": 0.11, "strain_energy_of_the_film_without_its_guests_on_the_structures_mesh_eV": 0.12, "wavenumbers_cm-1": "82 261 306", "it_and_its_neighbours_Å": "S 0.00 0.00 1.70; Nb 1.42 -1.01 0.01; Nb -1.43 1.01 0.01; Nb 1.32 1.87 0.08; Nb -1.32 -1.87 0.08"}}, "shallow": {"formation_energy_eV": {"from": "H2S less H2, in the gas", "rev-vdW-DF2": -0.83, "RPBE": -0.34, "BEEF-vdW": -0.58, "r²SCAN+rVV10": -1.1, "range": "0.76 eV, 107% of their mean size", "signs": "agree"}, "energy_over_that_on_the_face_eV": {"rev-vdW-DF2": 2.53, "RPBE": 2.56, "BEEF-vdW": 2.63, "r²SCAN+rVV10": 2.45, "range": "0.18 eV, 7% of their mean size", "signs": "agree"}, "in_rev-vdW-DF2": {"depth_Å": 0.15, "height_over_the_clean_face's_outermost_atoms_Å": -0.42, "nearest_neighbours_Å": {"Nb": [2.31, 2.41, 2.41, 2.46, 2.54, 2.54]}, "bader_charge_e": -1.36, "largest_move_of_a_film_atom_Å": 1.32, "strain_energy_of_the_film_without_its_guests_on_the_structures_mesh_eV": 2.41, "wavenumbers_cm-1": "281 290 428", "it_and_its_neighbours_Å": "S 0.00 0.00 -0.42; Nb -1.16 -1.63 0.73; Nb 2.32 0.38 0.09; Nb -0.41 2.32 0.09; Nb 0.90 1.27 -2.32; Nb -1.85 0.14 -2.15; Nb 0.75 -1.70 -2.15"}}, "deep": {"formation_energy_eV": {"from": "H2S less H2, in the gas", "rev-vdW-DF2": -0.59, "RPBE": -0.11, "BEEF-vdW": -0.33, "r²SCAN+rVV10": -0.82, "range": "0.71 eV, 154% of their mean size", "signs": "agree"}, "energy_over_that_on_the_face_eV": {"rev-vdW-DF2": 2.77, "RPBE": 2.8, "BEEF-vdW": 2.88, "r²SCAN+rVV10": 2.73, "range": "0.15 eV, 5% of their mean size", "signs": "agree"}, "in_rev-vdW-DF2": {"depth_Å": 3.23, "height_over_the_clean_face's_outermost_atoms_Å": -3.32, "nearest_neighbours_Å": {"Nb": [2.26, 2.27, 2.38, 2.38, 2.39, 2.4]}, "bader_charge_e": -1.43, "largest_move_of_a_film_atom_Å": 0.75, "strain_energy_of_the_film_without_its_guests_on_the_structures_mesh_eV": 2.28, "wavenumbers_cm-1": "373 373 509", "it_and_its_neighbours_Å": "S 0.00 0.00 -3.32; Nb -0.93 -1.32 -4.90; Nb 0.88 1.24 -1.63; Nb 2.06 -0.01 -4.51; Nb -0.70 1.94 -4.51; Nb -2.02 0.02 -2.03; Nb 0.69 -1.90 -2.03"}}}, "barriers": {"rates": "By transition-state theory for one atom, at kT/h over the highest in free energy of the top and the two states, with no tunnelling or count of equivalent paths. Only that atom vibrates, harmonically and as in rev-vdW-DF2, with modes under 50 cm⁻¹ raised to that. At a top it has the two modes across its own motion.", "°C": [200, 300, 400], "from the face to the shallow state": {"route": "PET-MAD's route has 1 saddle. DFT tried the tops of 3 routes.", "inward": {"barrier_eV": {"rev-vdW-DF2": 2.74, "RPBE": 2.76, "BEEF-vdW": 2.86, "r²SCAN+rVV10": 2.69, "range": "0.17 eV, 6% of their mean size"}, "rev-vdW-DF2_zero_point_change_to_the_top_eV": 0.0, "rev-vdW-DF2_prefactor_at_300_°C_per_s": "2.3e+12", "log10_rate_constant_per_s": {"rev-vdW-DF2": [-16.8, -11.7, -8.1], "RPBE": [-17.0, -11.9, -8.3], "BEEF-vdW": [-18.1, -12.8, -9.0], "r²SCAN+rVV10": [-16.3, -11.3, -7.8], "range": [1.8, 1.5, 1.2]}}, "outward": {"barrier_eV": {"rev-vdW-DF2": 0.21, "RPBE": 0.2, "BEEF-vdW": 0.23, "r²SCAN+rVV10": 0.24, "range": "0.04 eV, 18% of their mean size"}, "rev-vdW-DF2_zero_point_change_to_the_top_eV": -0.02, "rev-vdW-DF2_prefactor_at_300_°C_per_s": "8.1e+12", "log10_rate_constant_per_s": {"rev-vdW-DF2": [10.9, 11.3, 11.5], "RPBE": [11.0, 11.4, 11.7], "BEEF-vdW": [10.7, 11.1, 11.4], "r²SCAN+rVV10": [10.6, 11.0, 11.3], "range": [0.4, 0.4, 0.4]}}, "top_in_rev-vdW-DF2": {"depth_Å": -0.38, "height_over_the_clean_face's_outermost_atoms_Å": -0.05, "nearest_neighbours_Å": {"Nb": [2.34, 2.36, 2.54, 2.61, 2.64, 2.79]}, "bader_charge_e": -1.25, "largest_move_of_a_film_atom_Å": 1.27, "strain_energy_of_the_film_without_its_guests_on_the_structures_mesh_eV": 2.6, "wavenumbers_cm-1": "204 403", "it_and_its_neighbours_Å": "S 0.00 0.00 -0.05; Nb -0.83 -2.12 0.47; Nb 0.25 2.34 0.18; Nb 2.53 -0.06 0.05; Nb -1.50 -0.30 -2.17; Nb 1.21 0.87 -2.22; Nb -2.74 0.52 0.05"}, "minima_on_its_two_sides_in_rev-vdW-DF2": {"outer": {"is": "on the face", "depth_Å": -2.09, "eV_against_the_top_on_the_structures_mesh": -2.72}, "inner": {"is": "shallow", "depth_Å": 0.12, "eV_against_the_top_on_the_structures_mesh": -0.22}}}, "from the shallow state to the deep state": {"route": "PET-MAD's route has 3 saddles, of which DFT tried the highest 3.", "inward": {"barrier_eV": {"rev-vdW-DF2": 1.9, "RPBE": 1.81, "BEEF-vdW": 1.85, "r²SCAN+rVV10": 2.0, "range": "0.19 eV, 10% of their mean size"}, "rev-vdW-DF2_zero_point_change_to_the_top_eV": -0.01, "rev-vdW-DF2_prefactor_at_300_°C_per_s": "4.7e+12", "log10_rate_constant_per_s": {"rev-vdW-DF2": [-7.5, -4.0, -1.5], "RPBE": [-6.6, -3.2, -0.8], "BEEF-vdW": [-6.9, -3.5, -1.1], "r²SCAN+rVV10": [-8.6, -4.8, -2.2], "range": [2.0, 1.6, 1.4]}}, "outward": {"barrier_eV": {"rev-vdW-DF2": 1.66, "RPBE": 1.58, "BEEF-vdW": 1.6, "r²SCAN+rVV10": 1.72, "range": "0.14 eV, 9% of their mean size"}, "rev-vdW-DF2_zero_point_change_to_the_top_eV": -0.02, "rev-vdW-DF2_prefactor_at_300_°C_per_s": "7.3e+12", "log10_rate_constant_per_s": {"rev-vdW-DF2": [-4.6, -1.5, 0.7], "RPBE": [-3.8, -0.9, 1.2], "BEEF-vdW": [-4.0, -1.0, 1.1], "r²SCAN+rVV10": [-5.2, -2.1, 0.2], "range": [1.4, 1.2, 1.0]}}, "top_in_rev-vdW-DF2": {"depth_Å": 1.74, "height_over_the_clean_face's_outermost_atoms_Å": -1.63, "nearest_neighbours_Å": {"Nb": [2.24, 2.26, 2.3, 2.37, 2.43]}, "bader_charge_e": -1.29, "largest_move_of_a_film_atom_Å": 0.78, "strain_energy_of_the_film_without_its_guests_on_the_structures_mesh_eV": 3.14, "wavenumbers_cm-1": "370 507", "it_and_its_neighbours_Å": "S 0.00 0.00 -1.63; Nb -1.78 1.14 -2.36; Nb 1.74 -1.35 -2.16; Nb 0.08 -0.59 0.59; Nb 1.40 1.81 -2.23; Nb -1.30 -2.00 -2.10"}, "minima_on_its_two_sides_in_rev-vdW-DF2": {"outer": {"is": "shallow", "depth_Å": 0.15, "eV_against_the_top_on_the_structures_mesh": -1.96}, "inner": {"is": "deep", "depth_Å": 2.24, "eV_against_the_top_on_the_structures_mesh": -0.48}}}}, "notes_on_the_results": {"doubts": ["The shallow state has one of the film's atoms 1.3 Å off its site, so its energy includes that rearrangement."]}, "run_times": ["rev-vdW-DF2 single points on a crystal at several volumes in VASP (1 atoms): 382 s on 16 vCPUs (AMD EPYC).", "RPBE single points on a crystal at several volumes in VASP (1 atoms): 25 s on 16 vCPUs (Intel Xeon).", "BEEF-vdW single points on a crystal at several volumes in VASP (1 atoms): 380 s on 16 vCPUs (AMD EPYC).", "r²SCAN+rVV10 single points on a crystal at several volumes in VASP (1 atoms): 96 s on 16 vCPUs (AMD EPYC).", "a search with the learned potential PET-MAD, 6 runs (48 to 49 atoms): 21 to 1,123 s each on 16 vCPUs (AMD EPYC, Intel Xeon).", "rev-vdW-DF2 relaxation of a slab in VASP, with the learned potential PET-MAD choosing the steps, 9 runs (48 to 49 atoms): 1,000 to 3,603 s each on 16 vCPUs (AMD EPYC, Intel Xeon).", "rev-vdW-DF2 single point on a slab in VASP, with Bader's charges by critic2, 6 runs (48 to 49 atoms): 725 to 1,199 s each on 16 vCPUs (AMD EPYC, Intel Xeon).", "RPBE, BEEF-vdW and r²SCAN+rVV10 single points on a slab in VASP, 6 runs (48 to 49 atoms): 2,885 to 7,407 s each on 16 vCPUs (AMD EPYC, Intel Xeon).", "rev-vdW-DF2 test for spin in VASP (48 atoms): 1,740 s on 16 vCPUs (AMD EPYC).", "rev-vdW-DF2 test for spin, force constants of a guest, and single point without it in VASP, 5 runs (49 atoms): 3,364 to 4,750 s each on 16 vCPUs (AMD EPYC, Intel Xeon).", "rev-vdW-DF2 search for a saddle in VASP, with the learned potential PET-MAD choosing the steps, 6 runs (49 atoms): 2,242 to 4,734 s each on 16 vCPUs (AMD EPYC, Intel Xeon).", "rev-vdW-DF2 relaxations from a saddle's two sides in VASP, with the learned potential PET-MAD choosing the steps, 2 runs (49 atoms): 10,895 to 13,239 s each on 16 vCPUs (Intel Xeon).", "rev-vdW-DF2 band between two minima in VASP, with the learned potential PET-MAD choosing the steps, 2 runs (49 atoms): 4,797 to 17,014 s each on 32 vCPUs (AMD EPYC, Intel Xeon).", "rev-vdW-DF2 relaxation of a molecule, and its single points in four functionals, in VASP, 2 runs (2 to 3 atoms): 132 to 206 s each on 16 vCPUs (AMD EPYC)."]}